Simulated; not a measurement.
{"conductor": "Mo (bcc)", "boundary": "Σ3 (111)[1-10] symmetric tilt boundary", "disorientation_deg": 60.0, "guest": "Zn", "series": ["The resistance that guests add to the Σ3 (111)[1-10] symmetric tilt boundary of Mo (bcc)", "The resistance that Zn adds to conductors' grain boundaries"], "method": "Landauer transmission at zero bias between two semi-infinite perfect crystals, from plane-wave PAW DFT in our DFT code, in r²SCAN, PBEsol and LAK (the meta-GGA of Lebeda, Aschebrock and Kümmel), all on one structure. The junction's potential comes from a slab of 53 atoms, with about 15 Å or more of each crystal, k-points that span 38 Å or more, a Gaussian smearing of 0.1 eV and no search for lower electronic states. Each crystal's potential comes from a bulk run of its own. The plane waves fade out smoothly around 450 eV in r²SCAN, 300 eV in PBEsol and 570 eV in LAK. The conductance per area, G, is averaged over the electrons' energies at 300 K, with the atoms at rest, and is summed over 1,184 inequivalent k-points in r²SCAN, which the program refined. With G₁ and G₂ the perfect crystals' ballistic conductances, the specific resistance is 1/G − (1/G₁ + 1/G₂)/2, a formula that takes the arriving electrons' directions to be randomised. 1 fΩ m² is 10⁻¹⁵ Ω m². Those sizes and methods are of the cell with 5.82 guests per nm². The clean boundary has the same cutoffs, in its own repeat.", "structure_found_by": "The clean boundary is flat, ordered and at 0 K. 2,861 trials on interatomic potentials, ranked by the learned potential PET-MAD, proposed its forms. r²SCAN relaxed the best in a periodic bicrystal, whose boundaries are about 14 Å apart, and this is the lowest that ended soundly, or the simplest that ties with it. It was then set between two perfect crystals at r²SCAN's lattice, which were held at the offset of that bicrystal's grains, and r²SCAN relaxed the 19 Å between them again, in a slab with about 7 Å or more of each. At 1.45 guests per nm², a learned potential proposed the guest's sites, r²SCAN relaxed 6 of them, and the lowest sound one was taken. Each denser cell starts from that site in a smaller repeat, with no new search, so it needn't be the lowest form at its coverage, and whether it would form wasn't calculated. Every cell was relaxed as a bicrystal with guests at one of its two boundaries, whose grains could part and slide, and then between perfect crystals as the clean one was. The guests are an ordered array, and not a random one. The dilute guest had no moment over 0.1 μB, so no cell has spin.", "tests": "On 15 ordered grain boundaries in 11 conductors, 25 Å of each crystal in the slab changed the resistance by at most 0.5%. Relaxing a region about 10 Å thicker around each of those boundaries changed its resistance by at most 2%. As a second code, SIESTA with TBtrans repeated 200 of our smaller ordered boundaries in PBEsol, on the same structures and by the same formula. Of those, 95 had a guest, and 183 were drawn at random. It gave no result on 2 more. Our DFT code's whole resistance differed from SIESTA's by a median 1.3%, and by at most 20%. In seven null tests, in which the guest was the host's own atom in a shaken supercell, the resistance came within 1.5% of the clean boundary's, and our margin for a real change is twice that. Without the refined run, what the guests add in the main method moved by a median 0.2% of the clean boundary's resistance, and by at most 3%, in 51 cells of 19 cases. A null test at copper's coherent twin was then 3.6% off, so without that run the margin is 7% at a boundary that reflects under a tenth.", "lab_check": "We found no usable measurement of what a known amount of an impurity adds to a boundary's resistance. On elemental metals' clean boundaries this method missed its lab check, as in earlier studies, since real polycrystals resisted up to several times as much.", "the_dilute_site": {"about": "In r²SCAN, PBEsol and RPBE, on r²SCAN's structures, scaled to each method's lattice, at a fixed length and at 0 K. A negative energy favours the boundary over the guest's lowest site in the bulk. In 20 tests, twice the area moved such an energy by about 0.04 eV on average (3 to 6% of the mean size), and by 0.2 eV at most. The lab check above isn't of these energies.", "sort": "in place of Mo", "distance_from_the_boundary's_plane_A": 1.35, "segregation_energy_eV": {"r²SCAN": -0.61, "PBEsol": -0.51, "RPBE": -0.46}}, "by_coverage": [{"guests_per_nm2": 1.45, "guests'_spacing_along_their_rows_and_between_those_A": [8.9, 7.7], "doubts": ["Some of these results are doubtful; see the notes after them."], "results": {"r²SCAN": {"specific_resistance_fOhm_m2": 0.831, "conductance_per_fOhm_m2": 0.6036, "perfect_crystal's_ballistic_conductance_per_fOhm_m2": 1.21, "percent_of_channels_reflected": 50.2, "program's_estimate_of_the_k_sum's_error_in_the_conductance_percent": 0.8}, "PBEsol": {"specific_resistance_fOhm_m2": 0.808, "conductance_per_fOhm_m2": 0.6227, "perfect_crystal's_ballistic_conductance_per_fOhm_m2": 1.25, "percent_of_channels_reflected": 50.3, "program's_estimate_of_the_k_sum's_error_in_the_conductance_percent": 0.7}, "LAK": {"specific_resistance_fOhm_m2": 0.861, "conductance_per_fOhm_m2": 0.5806, "perfect_crystal's_ballistic_conductance_per_fOhm_m2": 1.16, "percent_of_channels_reflected": 50.0, "program's_estimate_of_the_k_sum's_error_in_the_conductance_percent": 0.8}}, "clean_boundary's_specific_resistance_fOhm_m2": {"r²SCAN": 0.787, "PBEsol": 0.772, "LAK": 0.807}, "added_resistance_fOhm_m2": {"r²SCAN": 0.044, "PBEsol": 0.035, "LAK": 0.054}, "added_as_percent_of_the_clean": {"r²SCAN": 6, "PBEsol": 5, "LAK": 7}, "agreement": "All 3 methods with a value have it raise the resistance, by 5% to 7%.", "in_r²SCAN": {"guest's_neighbours_within_1.25_times_its_shortest_bonds_A": {"Mo": [2.46, 2.5, 2.65, 2.65, 2.65, 2.81, 2.82, 2.91, 2.91, 2.91, 3.08]}, "widening_over_the_clean_boundary_A": -0.07, "grains'_slide_from_the_start_A": 0.25, "largest_change_in_a_distance_under_3.5_A_from_the_start_A": 0.14, "guest's_Bader_charge_e": -0.47}, "notes_on_the_results": {"doubts": ["In r²SCAN and PBEsol and LAK this cell or the clean one lacks the second, refined self-consistent run, so their difference is less sure."]}}, {"guests_per_nm2": 2.91, "guests'_spacing_along_their_rows_and_between_those_A": [4.5, 7.7], "doubts": ["Some of these results are doubtful; see the notes after them."], "results": {"r²SCAN": {"specific_resistance_fOhm_m2": 0.86, "conductance_per_fOhm_m2": 0.5929, "perfect_crystal's_ballistic_conductance_per_fOhm_m2": 1.21, "percent_of_channels_reflected": 51.0, "program's_estimate_of_the_k_sum's_error_in_the_conductance_percent": 0.9}, "PBEsol": {"specific_resistance_fOhm_m2": 0.827, "conductance_per_fOhm_m2": 0.6153, "perfect_crystal's_ballistic_conductance_per_fOhm_m2": 1.25, "percent_of_channels_reflected": 50.9, "program's_estimate_of_the_k_sum's_error_in_the_conductance_percent": 0.7}, "LAK": {"specific_resistance_fOhm_m2": 0.908, "conductance_per_fOhm_m2": 0.5657, "perfect_crystal's_ballistic_conductance_per_fOhm_m2": 1.16, "percent_of_channels_reflected": 51.4, "program's_estimate_of_the_k_sum's_error_in_the_conductance_percent": 0.8}}, "clean_boundary's_specific_resistance_fOhm_m2": {"r²SCAN": 0.787, "PBEsol": 0.772, "LAK": 0.807}, "added_resistance_fOhm_m2": {"r²SCAN": 0.074, "PBEsol": 0.054, "LAK": 0.101}, "added_as_percent_of_the_clean": {"r²SCAN": 9, "PBEsol": 7, "LAK": 12}, "agreement": "All 3 methods with a value have it raise the resistance, by 7% to 12%.", "in_r²SCAN": {"guest's_neighbours_within_1.25_times_its_shortest_bonds_A": {"Mo": [2.45, 2.49, 2.62, 2.66, 2.66, 2.75, 2.9, 2.9, 2.93, 2.97, 2.98]}, "widening_over_the_clean_boundary_A": -0.12, "grains'_slide_from_the_start_A": 0.16, "largest_change_in_a_distance_under_3.5_A_from_the_start_A": 0.18, "guest's_Bader_charge_e": -0.46}, "notes_on_the_results": {"doubts": ["In r²SCAN and PBEsol and LAK this cell or the clean one lacks the second, refined self-consistent run, so their difference is less sure.", "In the transmission's longer slab r²SCAN leaves a force of 0.10 eV/Å on a relaxed atom."]}}, {"guests_per_nm2": 5.82, "guests'_spacing_along_their_rows_and_between_those_A": [4.5, 3.9], "doubts": ["Some of these results are doubtful; see the notes after them."], "results": {"r²SCAN": {"specific_resistance_fOhm_m2": 0.852, "conductance_per_fOhm_m2": 0.5962, "perfect_crystal's_ballistic_conductance_per_fOhm_m2": 1.21, "percent_of_channels_reflected": 50.8, "program's_estimate_of_the_k_sum's_error_in_the_conductance_percent": 0.9}, "PBEsol": {"specific_resistance_fOhm_m2": 0.783, "conductance_per_fOhm_m2": 0.6316, "perfect_crystal's_ballistic_conductance_per_fOhm_m2": 1.25, "percent_of_channels_reflected": 49.4, "program's_estimate_of_the_k_sum's_error_in_the_conductance_percent": 0.8}, "LAK": {"specific_resistance_fOhm_m2": 0.965, "conductance_per_fOhm_m2": 0.5479, "perfect_crystal's_ballistic_conductance_per_fOhm_m2": 1.16, "percent_of_channels_reflected": 52.9, "program's_estimate_of_the_k_sum's_error_in_the_conductance_percent": 0.7}}, "clean_boundary's_specific_resistance_fOhm_m2": {"r²SCAN": 0.787, "PBEsol": 0.772, "LAK": 0.807}, "added_resistance_fOhm_m2": {"r²SCAN": 0.065, "PBEsol": 0.01, "LAK": 0.158}, "added_as_percent_of_the_clean": {"r²SCAN": 8, "PBEsol": 1, "LAK": 20}, "agreement": "The change is within our margin of 3% in some of the methods.", "in_r²SCAN": {"guest's_neighbours_within_1.25_times_its_shortest_bonds_A": {"Mo": [2.41, 2.45, 2.59, 2.59, 2.59, 2.89, 2.89, 2.89, 2.91, 2.91, 2.91]}, "widening_over_the_clean_boundary_A": -0.22, "grains'_slide_from_the_start_A": 0.31, "largest_change_in_a_distance_under_3.5_A_from_the_start_A": 0.92, "guest's_Bader_charge_e": -0.44}, "notes_on_the_results": {"doubts": ["From its start at the searched site the grains slid by 0.3 Å, and neighbours' distances changed by up to 0.9 Å. So the boundary has changed its form, and the added resistance includes that.", "The methods differ by more than twofold on what the guest adds, so its size is unsettled.", "In r²SCAN and PBEsol and LAK this cell or the clean one lacks the second, refined self-consistent run, so their difference is less sure.", "In the transmission's longer slab r²SCAN leaves a force of 0.10 eV/Å on a relaxed atom.", "An atom moved by 0.6 Å in the last relaxation, so this form differs from the bicrystal's."]}}], "the_boundary": {"about": "In r²SCAN, for the clean boundary in the periodic bicrystal. A bond joins atoms within 3.8 Å. An atom is disturbed if its neighbours lie, as a root mean square, over a tenth of the shortest bond from their places in either grain.", "lattice_constants_A": [3.151, 3.151, 3.151], "energy_J_m2": 2.026, "excess_volume_A3_per_A2": 0.26, "repeat's_area_A2": 17.2, "the_boundary's_plane_is": "no mirror or glide plane", "disturbed_atoms_per_nm2": 29.1, "net_bonds_missing_per_nm2": 23.3, "shortest_distances_A": {"bicrystal": {"Mo–Mo": 2.44}, "bulk": {"Mo–Mo": 2.73}}}, "structure_at_5.82_guests_per_nm2": {"guest's_place_among_the_atoms_between_counted_from_0": 8, "repeat_in_the_plane_A": [[4.4559, 0.0, 0.0], [2.2279, 3.8589, 0.0]], "lower_crystal": {"fills_the_heights_below_A": 4.211, "vectors_A": [[2.2279, -3.8589, 0.0], [4.4559, 0.0, 0.0], [2.2279, -1.2863, 0.9096]], "atoms_A": [["Mo", 5.703, 3.132, 7.395]]}, "atoms_between_A": [["Mo", 5.703, 3.133, 4.671], ["Mo", 3.475, 1.846, 5.585], ["Mo", 1.246, 0.56, 6.484], ["Mo", 5.702, 3.133, 7.392], ["Mo", 3.474, 1.847, 8.308], ["Mo", 1.246, 0.561, 9.254], ["Mo", 5.702, 3.133, 10.002], ["Mo", 3.473, 1.847, 11.138], ["Zn", 5.699, 3.134, 12.453], ["Mo", 1.244, 0.561, 12.157], ["Mo", 3.468, 1.849, 13.816], ["Mo", 5.694, 3.137, 14.864], ["Mo", 1.238, 0.564, 15.628], ["Mo", 3.466, 1.851, 16.543], ["Mo", 5.694, 3.137, 17.479], ["Mo", 1.237, 0.565, 18.379], ["Mo", 3.465, 1.851, 19.272], ["Mo", 5.692, 3.138, 20.199], ["Mo", 1.236, 0.566, 21.111], ["Mo", 3.463, 1.852, 22.023], ["Mo", 5.691, 3.139, 22.912]], "upper_crystal": {"fills_the_heights_above_A": 23.374, "vectors_A": [[-2.2279, 3.8589, 0.0], [-4.4559, 0.0, 0.0], [-2.2279, 1.2863, 0.9096]], "atoms_A": [["Mo", 5.69, 3.139, 20.191]]}}, "run_times": ["r²SCAN relaxation between two leads, in our DFT code, 2 runs (37 atoms): 53 to 323 s each on 16 vCPUs (AMD EPYC, Intel Xeon).", "r²SCAN relaxation of a bicrystal and its third vector, in our DFT code (120 atoms): 276 s on 32 vCPUs (AMD EPYC).", "r²SCAN relaxation of a bicrystal and its third vector, in our DFT code (120 atoms): 15 s on one H200.", "r²SCAN relaxation between two leads, in our DFT code, 2 runs (74 to 148 atoms): 86 to 310 s each on 32 vCPUs (AMD EPYC).", "r²SCAN transmission in our DFT code (212 atoms): 10,087 s on 32 vCPUs (AMD EPYC 9755).", "PBEsol transmission in our DFT code (212 atoms): 4,382 s on 32 vCPUs (AMD EPYC).", "LAK transmission in our DFT code, in which at least one calculation stopped for want of memory (212 atoms): 1,068 s on 32 vCPUs (AMD EPYC 9755).", "LAK transmission in our DFT code, 2 runs (106 to 212 atoms): 171 to 432 s each on one H100.", "r²SCAN transmission in our DFT code, 2 runs (53 atoms): 675 to 721 s each on 16 vCPUs (AMD EPYC).", "PBEsol transmission in our DFT code, 2 runs (53 atoms): 503 to 603 s each on 16 vCPUs (AMD EPYC).", "LAK transmission in our DFT code, 2 runs (53 atoms): 1,828 to 3,842 s each on 16 vCPUs (AMD EPYC, Intel Xeon).", "r²SCAN relaxation of a bicrystal and its third vector, in our DFT code, 4 runs (30 to 60 atoms): 35 to 153 s each on 16 vCPUs (AMD EPYC, Intel Xeon).", "r²SCAN transmission in our DFT code (106 atoms): 150 s on one H100.", "PBEsol transmission in our DFT code (106 atoms): 134 s on one H100."]}